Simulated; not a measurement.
{"formula": "Li4Ba2SrP4", "space_group": "Immm", "property": "relaxed structure and formation energy", "method": {"name": "r²SCAN", "program": "dft", "known_error": "On compounds other than oxides and halides in our tests, it missed measured formation enthalpies by 0.06 eV per atom and volumes by 1.6% on average. Its competing phases and elements may have used any of our builds. Put on one zero, their energies agreed within 0.13 meV per atom in nine of ten, but about one magnetic run in fifty ended in another state."}, "notes": ["A learned potential took the relaxation's first steps, and DFT finished it. No distortion of lower symmetry was looked for, except any that an order of spins or orbitals brings, so the crystal may be unstable against one.", "The hull is built from a list of measured and predicted phases of these elements, in the same method. Most of those were relaxed by a learned potential and then loosely by DFT, which in a few left the potential's cell as it was.", "A label such as P1 counts that element's sites, in the structure's order.", "Our list of phases has no other structure of this formula, so none was compared."], "structure": {"cell": {"a": 4.605, "b": 6.803, "c": 15.103}, "sites": [["Li", "8l", 0, 0.1956, 0.1741], ["Ba", "4i", 0, 0, 0.3669], ["Sr", "2b", 0, 0.5, 0.5], ["P", "4g", 0, 0.3327, 0], ["P", "4j", 0.5, 0, 0.2075]], "relaxed_in": "r²SCAN", "before_relaxation": {"source": "a calculated one from the Open Quantum Materials Database", "space_group": "Immm", "cell": {"a": 4.597, "b": 6.772, "c": 15.043}, "sites": [["Li", "8l", 0, 0.1947, 0.1733], ["Ba", "4i", 0, 0, 0.3668], ["Sr", "2b", 0, 0.5, 0.5], ["P", "4g", 0, 0.3315, 0], ["P", "4j", 0.5, 0, 0.2078]]}}, "values": {"formation_energy_eV_per_atom": -1.065, "energy_above_hull_meV_per_atom": 6, "cohesive_energy_eV_per_atom": 3.4, "band_gap_eV": 0.72, "gap_is_direct": false, "least_direct_gap_eV": 0.82, "density_g_per_cm3": 3.61, "volume_Å3_per_atom": 21.51, "magnetic_order": "none", "dimensions_of_bonding": 3, "is_polar": false, "nearest_neighbours_Å": {"P–P": 2.28, "Li–Li": 2.66, "Li–P": 2.71, "Sr–P": 3.13, "Li–Ba": 3.16}, "neighbours": {"Li": "1 Li at 2.66 Å, 4 P (2 at 2.71, 1 at 2.74 and 1 at 2.79 Å) and 3 Ba (2 at 3.16 and 1 at 3.20 Å) [LiP₄ tetrahedron, angles 104 to 117°]", "Ba": "6 Li (4 at 3.16 and 2 at 3.20 Å), 8 P (4 at 3.26, 2 at 3.33 and 2 at 3.58 Å) and 2 Sr at 3.95 Å", "Sr": "6 P (2 at 3.13 and 4 at 3.23 Å), 8 Li at 3.74 Å and 4 Ba at 3.95 Å [SrP₆ octahedron]", "P1": "1 P at 2.28 Å, 2 Li at 2.79 Å, 2 Sr at 3.23 Å and 4 Ba at 3.26 Å", "P2": "6 Li (4 at 2.71 and 2 at 2.74 Å), 1 Sr at 3.13 Å and 4 Ba (2 at 3.33 and 2 at 3.58 Å)"}, "lowest_mixture_of_other_formulas": [{"formula": "Li4Ba3P4", "space_group": "Immm", "share_of_atoms": 0.5, "formation_energy_eV_per_atom": -1.059, "structure_is_by_analogy": true}, {"formula": "LiSrP", "space_group": "P6_3/mmc", "share_of_atoms": 0.273, "formation_energy_eV_per_atom": -1.156, "structure_is_from": "the Materials Project"}, {"formula": "Li2BaP2", "space_group": "I4/mmm", "share_of_atoms": 0.227, "formation_energy_eV_per_atom": -0.995, "structure_is_from": "OQMD"}], "energy_above_that_mixture_meV_per_atom": 6}, "notes_on_the_results": {"notes": ["Through its 4 P, Li shares faces with 3 Ba, edges with 3 Li and 2 Sr, and corners with 10 Li (Li–P–Li 98 to 159°), 7 Ba and 1 Sr. Through its 8 P, Ba shares faces with 6 Li, 3 Ba and 2 Sr, edges with 6 Ba, and corners with 14 Li, 2 Ba and 6 Sr. Through its 6 P, Sr shares faces with 4 Ba, edges with 8 Li and 2 Sr, and corners with 4 Li and 12 Ba.", "The formation energy is relative to bcc Li, bcc Ba, fcc Sr (ferromagnetic in r²SCAN, unlike the real metal; the moments lower that metal by about 8 meV per Sr atom) and black P (measured enthalpies usually start from red P or else from white P, which lies higher).", "No moments survive from a start with parallel spins.", "The band gap is indirect, from the zone-boundary point k = (0, 0, 1) to a point near k = (0, 0.5, 0.01). The least direct gap lies at a point near k = (0, 0.48, 0.04). Here k is in the reciprocal axes of the conventional cell.", "At its size, the gap in r²SCAN is typically 20 to 40% too narrow, by our tests, and can be under half the real one."]}, "run_times": {"relaxation_and_ground_state": ["The learned potential PET-MAD, first guess at the structure, which DFT may not use (11 atoms): 21 s on 4 vCPUs (AMD EPYC).", "r²SCAN single point, 2 runs (11 atoms): 12 s (48 k-points, spin-polarised) and 15 s (200 k-points) on 4 vCPUs (Intel Xeon).", "r²SCAN relaxation (11 atoms, 96 k-points, 5 steps): 6 s on 16 vCPUs (Intel Xeon).", "r²SCAN single point with band energies (11 atoms, 96 k-points, bands at 109 k-points): 8 s on 16 vCPUs (Intel Xeon).", "r²SCAN single point with band energies, 3 runs (11 atoms, 96 k-points): from 12 s (bands at 18 k-points) to 14 s (bands at 31 k-points) on 4 vCPUs (Intel Xeon), summing to 39 s.", "Together these used 9.5 vCPU-minutes."]}}